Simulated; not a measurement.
{"formula": "Cr2FeIr9", "space_group": "P4/mmm", "property": "Bader charges", "method": {"name": "r²SCAN, with Bader's analysis of the density", "program": "our DFT code", "known_error": "In our tests on over 100 crystals, our DFT code's and VASP's mean charges of an element differed by 0.01 e in the median, and by about 0.3 e at most, in perchlorates, where our DFT code's match a calculation with all the electrons."}, "notes": ["A Bader charge is not an oxidation state: in a salt it's usually smaller, and in an alloy it also counts how the atoms share the space.", "Our own script averages the atoms' charges, and gives any maximum of the density on a bond between two like atoms of a non-metal or metalloid to those atoms.", "Electrons between the atoms, as in an electride, count as an atom's unless the density has a maximum there.", "The values leave out spin–orbit coupling.", "The remaining notes are on the crystal's structure and ground state.", "r²SCAN puts the magnetic metals Cr, Fe and Co too low in energy beside many of their compounds, so one that has been made can seem unstable, most of all where that element is among its competing phases.", "r²SCAN can give a metal moments that are too large, or that the real one lacks, and can choose the wrong order."], "caution": "The crystal's structure or ground state is in some doubt; see the notes after the results.", "values": {"mean_charges_e": {"Cr": 1.15, "Fe": 0.9, "Ir": -0.36}, "mean_basin_volumes_Å3": {"Cr": 8.7, "Fe": 9.1, "Ir": 15.4}}, "structure": {"cell": {"a": 3.805, "c": 11.411}, "sites": [["Cr", "2g", 0, 0, 0.3311], ["Fe", "1a", 0, 0, 0], ["Ir", "1c", 0.5, 0.5, 0], ["Ir", "2e", 0, 0.5, 0.5], ["Ir", "2h", 0.5, 0.5, 0.3344], ["Ir", "4i", 0, 0.5, 0.1682]], "relaxed_in": "r²SCAN", "starting_structure": "a calculated one from the Alexandria database"}, "ground_state": {"method": "r²SCAN", "program": "our DFT code", "energy_above_hull_meV_per_atom": 18, "magnetic_order": "ferromagnetic", "kind_of_order_is_decided_in_this_method": false}, "notes_on_the_results": {"notes": ["The remaining notes are on the crystal's structure and ground state.", "The magnetic order is undecided, since the lowest states are too close to rank with confidence."]}, "run_times": {"this_property": ["Our DFT code, r²SCAN single point with Bader charges (12 atoms, 648 k-points, spin-polarised): 37 s on 16 vCPUs (AMD EPYC)."]}}